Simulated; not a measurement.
{"formula": "Ca2MgAs2", "space_group": "Cmc2_1", "property": "doping limits", "method": {"name": "r²SCAN+rVV10 supercells of the charged native defects, at one k-point, corrected for their size, and set against HSE06's band edges", "program": "VASP 6.6.1, with our DFT code for the band edges and the permittivity, and pydefect 0.10.1 for the correction", "known_error": "Where two crystals' limits differed by 0.75 eV or more, the one with the lower value had reached the higher measured carrier density in 26 of 26 p-type pairs, mostly against three oxides, and 36 of 47 n-type ones, and in wide gaps the limits can be too hopeful by 0.7 eV or more."}, "notes": ["The limits are from vacancies of Ca, Mg and As; interstitial Ca, Mg and As; the antisites As on Ca, As on Mg, Ca on As and Mg on As. Net charges are in brackets, with any spin. With its electrons paired, each is taken at its usual charges, or, if it has none, at growing charges of both signs, up to one that is too great for it, and beyond 4 only as far as its ions' full charges lead. Unpaired electrons are tried where one of those states has a level for them. A listed state needn't be the defect's stable one anywhere in the gap, and at a high charge may include carriers that the host traps beside it. The supercell has 50 atoms, and its images lie 11.0 Å apart. There, at one mean-value k-point, away from Γ, VASP relaxed 129 defect structures with PBEsol, and then, with r²SCAN+rVV10, each defect's best at each charge that it held. A relaxation stops, often at its first step in the second functional, once it is predicted to gain under 4 meV more in the first or 8 meV in the second, and that gain is counted. One that runs out of steps may have up to 50 meV left. The size correction (after Kumagai and Oba) uses a static permittivity of 14.3 to 15.1 by axis.", "A limit is the Fermi level at which the first of these native defects costs nothing, and says nothing of whether a dopant dissolves or is shallow.", "The remaining notes are on the crystal's structure and ground state.", "The gap in r²SCAN+rVV10 is typically 20 to 30% too narrow, by our tests."], "structure": {"cell": {"a": 4.284, "b": 16.198, "c": 7.205}, "sites": [["Ca", "4a", 0, 0.0345, 0], ["Ca", "4a", 0, 0.2013, 0.3364], ["Mg", "4a", 0, 0.4022, 0.157], ["As", "4a", 0, 0.1767, 0.7513], ["As", "4a", 0, 0.4383, 0.7918]], "relaxed_in": "r²SCAN+rVV10", "starting_structure": "a calculated one, made by putting other elements into a structure from the Materials Project or the Crystallography Open Database and relaxing it with the learned potential PET-OMat"}, "values": {"host_band_gap_eV": 1.9, "p_type_limit_above_valence_band_eV": 0.31, "n_type_limit_below_conduction_band_eV": -0.15, "growth_for_these_limits": "the best for each doping"}, "ground_state": {"method": "r²SCAN+rVV10", "program": "our DFT code", "energy_above_hull_meV_per_atom": 0, "magnetic_order": "none"}, "notes_on_the_results": {"notes": ["Aligned by the mean electrostatic potential, HSE06's valence-band top lies 0.19 eV below r²SCAN+rVV10's, and its conduction-band bottom 0.12 eV above r²SCAN+rVV10's, whose gap is 1.59 eV with the supercell's settings. The chemical potentials are bounded by the crystal's competing phases, calculated in our DFT code with r²SCAN+rVV10 at 0 K. Any lower form of its own formula is ignored.", "p-type limit: 0.31 eV, counted from the valence-band top into the gap. With the Fermi level there, interstitial Mg (2+) costs nothing. This is in the growth that favours p-type doping most, with chemical potentials, counted from the elements at 0 K, of −1.66 eV for Ca, −0.99 eV for Mg and −1.02 eV for As, in equilibrium with solid CaMg₂As₂ from the Materials Project and solid Ca₄As₃ from the Materials Project.", "In that growth, with the Fermi level at the valence-band top, the formation energies, in the order in which the donors would pin it, are −0.61 eV for interstitial Mg (2+), −0.10 eV for interstitial Ca (2+), 1.74 eV for Mg on As (4+, spin 1/2), 1.42 eV for Mg on As (3+), 1.69 eV for interstitial As (3+), 1.73 eV for As on Mg (3+), 2.94 eV for Mg on As (5+), 1.21 eV for the As vacancy (2+, spin 1/2), 1.85 eV for the As vacancy (3+), 2.54 eV for Ca on As (4+, spin 1/2), 3.24 eV for Ca on As (5+), 1.43 eV for interstitial As (2+, spin 1/2), 2.22 eV for Ca on As (3+), 1.65 eV for As on Mg (2+, spin 1/2), 2.30 eV for Mg on As (2+, spin 1/2), 1.45 eV for interstitial As (+), 1.51 eV for the As vacancy (+), 3.20 eV for Ca on As (2+, spin 1/2), 1.61 eV for interstitial Ca (+, spin 1/2), 1.85 eV for As on Mg (+), 2.36 eV for As on Ca (+), 3.67 eV for Mg on As (+, spin 1) and 4.54 eV for Ca on As (+, spin 1). Where a defect costs more at a greater charge, by these energies it never takes that charge with the Fermi level in the gap. For a lower form of Ca on As (5+) and a lower form of Ca on As (4+, spin 1/2) there is only a rough estimate from PBEsol, by which each would pin the Fermi level later. Interstitial Mg (2+) has 4 As at 2.63 to 2.76 Å, 1 Ca at 3.07 Å and 1 Mg at 3.11 Å, and one Ca atom has moved 0.9 Å away from it.", "n-type limit: −0.15 eV, counted from the conduction-band bottom into the gap, and so inside the band. Only with the Fermi level there would the Mg vacancy (2−) cost nothing. By HSE06's edges that is too near the edge to tell whether n-type doping is hindered. This is in the growth that favours n-type doping most, with chemical potentials, counted from the elements at 0 K, of −0.66 eV for Ca, 0.00 eV for Mg and −2.51 eV for As, in equilibrium with elemental Mg and solid CaMg₂As₂ from the Materials Project.", "In that growth, with the Fermi level at the conduction-band bottom, the formation energies, in the order in which the acceptors would pin it, are 0.30 eV for the Mg vacancy (2−), 0.62 eV for the Ca vacancy (2−), 4.71 eV for As on Ca (5−), 2.83 eV for Mg on As (3−), 3.14 eV for the As vacancy (3−), 4.28 eV for As on Ca (4−, spin 1/2), 2.25 eV for Mg on As (2−, spin 1/2), 2.30 eV for the As vacancy (2−, spin 1/2), 3.57 eV for interstitial As (3−), 3.77 eV for As on Ca (3−), 3.17 eV for interstitial As (2−, spin 1/2), 1.68 eV for the As vacancy (−, spin 1), 5.95 eV for Ca on As (3−), 4.33 eV for As on Ca (2−, spin 1/2), 4.50 eV for Ca on As (2−, spin 3/2), 2.29 eV for Mg on As (−, spin 1), 2.54 eV for interstitial As (−), 3.92 eV for Ca on As (−, spin 1) and 4.77 eV for As on Ca (−). Where a defect costs more at a greater charge, by these energies it never takes that charge with the Fermi level in the gap. Around the Mg vacancy (2−), its 4 nearest As (at first 2.58 to 2.76 Å away) move about 0.05 Å outwards.", "As on Ca (3+) and As on Ca (2+) are left out, since each doesn't hold that charge here, and takes electrons from the valence band or from distant atoms. Ca on As (4−) is left out, since it doesn't hold that charge here, and gives electrons to the conduction band or to distant atoms. Whether a defect holds a charge was tested only in PBEsol or r²SCAN, so a state that is left out might be held with the Fermi level between r²SCAN's band edge and HSE06's. The n-type limit lies beyond r²SCAN's own band edge, so such a state could pin the Fermi level sooner. A hole or an electron in a wide orbital that is made of a band's own states is taken to move with that band's edge from r²SCAN to HSE06. The formation energies above include that change, which is 0.37 eV for the As vacancy (3+), 0.37 eV for Mg on As (5+), 0.24 eV for the As vacancy (3−), 0.24 eV for the As vacancy (2−, spin 1/2), 0.49 eV for Ca on As (3−) and 0.12 eV for Ca on As (2−, spin 3/2)."]}, "run_times": {"this_property": ["Our DFT code, r²SCAN single point, 2 runs (10 atoms): 10 s (48 k-points) and 23 s (162 k-points) on 4 vCPUs (AMD EPYC).", "Our DFT code, r²SCAN single point with band energies, 4 runs (10 atoms, 48 k-points): from 9 s (bands at 7 k-points) to 32 s (bands at 67 k-points) on 4 vCPUs (AMD EPYC), summing to 66 s.", "Our DFT code, HSE06 single point with band energies (10 atoms, 48 k-points, bands at 2 k-points): 75 s on 16 vCPUs (AMD EPYC).", "Our DFT code, r²SCAN single point with band energies (10 atoms, 80 k-points, bands at 4 k-points): 14 s on 4 vCPUs (AMD EPYC).", "Our DFT code, r²SCAN DFPT Γ-point phonons, permittivity and Born charges with their ground state (10 atoms, 60 k-points, further k-points of its own for the field's response): 41 s on 16 vCPUs (AMD EPYC).", "pydefect, finite-size charge corrections, 177 runs: 2 to 4 s each on 4 vCPUs, summing to 6.5 min.", "Its runs, timed or not, include those on the perfect crystal, and any on an element, but not those behind its hull of competing phases."]}}